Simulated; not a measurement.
{"formula": "Ba2Pt3AuSn4", "space_group": "P-4m2", "property": "relaxed structure and formation energy", "method": {"name": "r²SCAN", "program": "our DFT code", "known_error": "On alloys and other crystals with few anions or none in our tests, it missed measured formation enthalpies by 0.05 eV per atom and volumes by 1.5% on average. Its competing phases and elements may have used any of our builds. Put on one zero, their energies agreed within 0.13 meV per atom in nine of ten, but about one magnetic run in fifty ended in another state."}, "notes": ["A learned potential took the relaxation's first steps, and DFT finished it. No distortion of lower symmetry was looked for, except any that an order of spins or orbitals brings, so the crystal may be unstable against one.", "The values with spin–orbit coupling rest on a further run, with no atom moved. All the others leave it out. In our tests on six compounds, our DFT code and VASP differed by 0.01 eV per atom on average in the coupling's effect on the formation energy.", "The hull is built from a list of measured and predicted phases of these elements, in the same method. Most of those were relaxed by a learned potential and then loosely by DFT, which in a few left the potential's cell as it was.", "In our tests the cohesive energies of 22 transition metals missed by 0.4 eV per atom on average, and a compound carries its elements' errors in proportion.", "The states at the Fermi level are averaged over about 0.1 eV.", "A label such as Pt1 counts that element's sites, in the structure's order.", "The formation energy is relative to bcc Ba, fcc Pt, fcc Au and grey Sn.", "Our list of phases has no other structure of this formula, so none was compared.", "r²SCAN puts grey tin, the reference for Sn, about 0.1 eV per atom too far below white tin, the metal (against the real difference in Mehl et al., arXiv:2010.07168). So a metal's formation energy can be about 0.1 eV too high for each Sn atom, as our fit to measured intermetallics also finds, with a wide scatter. That changes its energy above the hull only where elemental Sn is a competing phase."], "structure": {"cell": {"a": 4.822, "c": 10.621}, "sites": [["Ba", "2g", 0, 0.5, 0.2467], ["Pt", "1a", 0, 0, 0], ["Pt", "2g", 0, 0.5, 0.6205], ["Au", "1b", 0.5, 0.5, 0], ["Sn", "1c", 0.5, 0.5, 0.5], ["Sn", "1d", 0, 0, 0.5], ["Sn", "2g", 0, 0.5, 0.8748]], "relaxed_in": "r²SCAN", "before_relaxation": {"source": "a calculated one from the Alexandria database", "space_group": "P-4m2", "cell": {"a": 4.824, "c": 10.845}, "sites": [["Ba", "2g", 0, 0.5, 0.2474], ["Pt", "1a", 0, 0, 0], ["Pt", "2g", 0, 0.5, 0.6227], ["Au", "1b", 0.5, 0.5, 0], ["Sn", "1c", 0.5, 0.5, 0.5], ["Sn", "1d", 0, 0, 0.5], ["Sn", "2g", 0, 0.5, 0.8731]]}}, "values": {"formation_energy_eV_per_atom": -0.808, "energy_above_hull_meV_per_atom": 15, "cohesive_energy_eV_per_atom": 4.57, "band_gap_eV": 0.0, "states_at_fermi_level_per_eV_per_atom": 0.49, "unenhanced_sommerfeld_coefficient_mJ_per_K2_per_mol_of_atoms": 1.15, "density_g_per_cm3": 10.3, "volume_Å3_per_atom": 24.7, "magnetic_order": "none", "formation_energy_with_spin_orbit_eV_per_atom": -0.787, "band_gap_with_spin_orbit_eV": 0.0, "states_at_fermi_level_with_spin_orbit_per_eV_per_atom": 0.49, "dimensions_of_bonding": 3, "is_polar": false, "nearest_neighbours_Å": {"Pt–Sn": 2.7, "Au–Sn": 2.75, "Ba–Pt": 3.56}, "neighbours": {"Ba": "6 Pt (2 at 3.56 and 4 at 3.69 Å), 2 Au at 3.56 Å and 8 Sn (4 at 3.61 and 4 at 3.65 Å) [1 more Sn at 3.95 Å]", "Pt1": "4 Sn at 2.75 Å, 4 Au at 3.41 Å and 4 Ba at 3.56 Å", "Pt2": "5 Sn (1 at 2.70 and 4 at 2.73 Å) and 4 Ba at 3.69 Å", "Au": "4 Sn at 2.75 Å, 4 Pt at 3.41 Å and 4 Ba at 3.56 Å", "Sn1 and Sn2": "4 Pt at 2.73 Å, 4 Sn at 3.41 Å and 4 Ba at 3.61 Å", "Sn3": "3 Pt (1 at 2.70 and 2 at 2.75 Å), 2 Au at 2.75 Å and 4 Ba at 3.65 Å [1 more Ba at 3.95 Å]"}, "lowest_mixture_of_other_formulas": [{"formula": "BaPt2Sn2", "space_group": "P2_1/m", "share_of_atoms": 0.5, "formation_energy_eV_per_atom": -0.869, "structure_is_from": "OQMD"}, {"formula": "BaPtAuSn2", "space_group": "P4/nmm", "share_of_atoms": 0.5, "formation_energy_eV_per_atom": -0.776, "structure_is_from": "OQMD"}], "energy_above_that_mixture_meV_per_atom": 15}, "notes_on_the_results": {"notes": ["No lower state came from starting with parallel or opposed spins."]}, "run_times": {"relaxation_and_ground_state": ["The learned potential PET-MAD, first guess at the structure, which DFT may not use (10 atoms): 10 s on 4 vCPUs (Intel Xeon).", "Our DFT code, r²SCAN single point, 10 runs: from 13 s (10 atoms, 128 k-points, light settings) to 63 s (20 atoms, 64 k-points, spin-polarised, light settings) on 4 vCPUs (AMD EPYC), summing to 5.4 min.", "Our DFT code, r²SCAN single point (20 atoms, 64 k-points, spin-polarised, light settings): 25 s on 16 vCPUs (AMD EPYC).", "Our DFT code, r²SCAN relaxation (10 atoms, 192 k-points, 5 steps): 13 s on 16 vCPUs (AMD EPYC).", "Our DFT code, r²SCAN single point with band energies (10 atoms, 192 k-points, bands at 93 k-points): 16 s on 16 vCPUs (AMD EPYC).", "Our DFT code, r²SCAN single point with density of states (10 atoms, 72 k-points, 576-point k-mesh for the density of states): 32 s on 4 vCPUs (AMD EPYC).", "Our DFT code, r²SCAN+SOC single point with density of states (10 atoms, 72 k-points, 576-point k-mesh for the density of states): 37 s on 16 vCPUs (AMD EPYC).", "Together these used 49 vCPU-minutes."]}}